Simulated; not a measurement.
{"formula": "CuCl", "space_group": "F-43m", "property": "the elastic constants, and the bulk, shear and Young's moduli", "method": {"name": "small strains, starting from the crystal as relaxed in revPBE+D3", "program": "our DFT code", "run_in": "revPBE+D3", "as_run": ["Our DFT code strained the relaxed crystal, in revPBE+D3."], "in_general": "The cell is strained slightly along each independent direction, its atoms are relaxed, and the elastic constants are read from the stresses, in the ground state's own method and magnetic order. The moduli are Hill's means for a dense polycrystal at 0 K. They say how a perfect crystal gives at first, and nothing of when it yields or breaks. Our DFT code, VASP or ABINIT gives the forces and stresses, and our own scripts fit the constants to them. Outside our DFT code they also relax the atoms, and they correct VASP's stress for its cutoff."}, "notes": ["Our DFT code strained the relaxed crystal, in revPBE+D3."], "structure": {"cell": {"a": 5.318}, "sites": [["Cu", "4a", 0, 0, 0], ["Cl", "4c", 0.25, 0.25, 0.25]], "relaxed_in": "revPBE+D3", "starting_structure": "a measured one from the Crystallography Open Database"}, "values": {"bulk_modulus_in_GPa": 57, "shear_modulus_in_GPa": 6, "Young's_modulus_in_GPa": 17}, "notes_on_the_results": {"notes": ["Elastic constants in GPa (atoms relaxed under strains of about 1%): C₁₁ = 61.0, C₁₂ = 54.7, C₄₄ = 8.5.", "A polycrystal, by Hill's mean: bulk modulus 56.8 GPa, shear modulus 5.7 GPa, Young's modulus 16.6 GPa, Poisson's ratio 0.45."]}, "run_times": {"this_calculation": ["Our DFT code, revPBE+D3 relaxation in a fixed cell for the elastic constants, 3 runs (2 atoms, 11×11×11 k-mesh): from 2 s (1 step) to 11 s (3 steps) on 4 vCPUs (Intel Xeon), summing to 23 s."]}}